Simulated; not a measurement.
{"material": "amorphous Si₉₄La₆ oxide", "family": "silicate glasses and oxynitrides", "design": {"base": "Si", "second": "La", "second_percent": 6, "third": null, "third_percent": 0, "fourth": null, "fourth_percent": 0, "nitrogen": 0}, "nominal_atomic_percent": {"La": 2.02, "O": 66.33, "Si": 31.65}, "method": "One cell of this glass, which learned potentials quenched from the melt and DFT then relaxed. One cell's values scatter about the glass's. Springs kept the hot anions from pairing. So fast a quench leaves more disorder than a real glass has, and the composition may really crystallise or unmix. VASP then calculated the cells in r²SCAN+rVV10 at one k-point, without spin. A cell counts as relaxed if no force is over 0.15 eV/Å. A learned potential proposes how the ions follow a strain or a field, and directions in which it slides are pinned. That can leave one cell's modulus a fifth too high. The moduli are Voigt's averages, an upper bound. Neighbours are counted within 1.32 times the cation's usual distance to its three nearest anions, and their means are over the cations. The mean bond length averages each kind of bond's median. The formation energy is from the elements' crystals and molecules, whose runs had their own cutoff and k-meshes, with no correction. The electrons' responses are plain r²SCAN's. The spectrum is of independent electrons on a finer mesh, with the empty bands raised by HSE06's shift. Tauc's line is fitted where α is 30,000 to 200,000 per cm, and no gap is given where it ends well below the cells' lowest transitions. The index is at 633 nm, from ε∞ in a finite field, with that spectrum's dispersion.", "check_against_measurements": {"summary": "Against measurements on dense films and bulk glasses of oxides and oxynitrides, this method's mean error, and its root-mean-square error in a change, were: density 1% low and 5% (45 cases); Young's modulus 18% low and 21% (29 cases); index 1% high and 3% (34 cases); dielectric constant κ 3% low and 37% (76 cases); Tauc gap 13% low and 23% (31 cases, and 1 with no value). Over amorphous materials of all sorts, they were 1% high and 2% for 50 bond lengths, and 1% high and 13% for 53 coordination numbers. No formation energy or thermal conductivity was compared.", "properties": {"density": {"bar": "met", "least_change_taken_as_resolved": "12%"}, "Young's modulus": {"bar": "missed, with an error in a change of 21% (23% among films), against a bar of 11% and 64% for predicting no change", "least_change_taken_as_resolved": "26%"}, "refractive index": {"bar": "missed, with an error in a change of 4.1% among films, against a bar of 3.5% and 19% for predicting no change", "least_change_taken_as_resolved": "7%"}, "dielectric constant κ": {"bar": "missed, with an error in a change of 37% (45% among films), against a bar of 15% and 90% for predicting no change", "least_change_taken_as_resolved": "57%"}, "Tauc gap": {"bar": "missed, with an error in a change of 23%, against a bar of 9% and 39% for predicting no change", "least_change_taken_as_resolved": "26%"}, "mean bond length": {"bar": "missed, with an error in a change of 2.7% among films, against a bar of 2% and 22% for predicting no change", "least_change_taken_as_resolved": "4%"}, "mean coordination number": {"bar": "missed, with an error in a change of 13% (15% among films), against a bar of 10% and 69% for predicting no change", "least_change_taken_as_resolved": "17%"}}}, "atoms_in_the_cell": {"La": 2, "O": 67, "Si": 32}, "density_g_per_cm3": 2.28, "youngs_modulus_gpa": 63.723, "mean_coordination": 4.147, "mean_bond_length_angstrom": 1.698, "formation_energy_ev_per_atom": -3.013, "static_dielectric_constant": 4.094, "refractive_index": 1.454, "tauc_gap_ev": 7.123, "bulk_modulus_gpa": 36.216, "shear_modulus_gpa": 26.403, "electronic_dielectric_constant": 2.093, "hse06_gap_between_levels_at_gamma_ev": 6.567, "failures": [], "structure_from_the_learned_potential": {"cubic_cell_side_angstrom": 11.811, "positions_angstrom": {"La": [[10.275, 2.038, 10.454], [4.799, 2.177, 1.615]], "O": [[3.388, 11.671, 1.531], [4.633, 7.55, 3.834], [3.951, 2.092, 6.422], [1.372, 5.85, 0.647], [11.314, 0.307, 6.446], [0.29, 3.571, 0.032], [5.242, 6.703, 8.928], [5.833, 5.001, 10.901], [1.751, 9.912, 9.272], [2.846, 4.235, 5.358], [5.613, 7.74, 11.245], [2.277, 5.225, 7.791], [9.193, 1.706, 5.643], [3.181, 0.099, 8.076], [7.046, 3.514, 1.361], [1.314, 10.486, 0.559], [0.711, 0.457, 8.826], [3.847, 11.485, 4.268], [9.3, 4.186, 7.213], [10.79, 10.307, 8.353], [0.46, 1.156, 0.19], [0.854, 5.413, 9.96], [11.407, 2.975, 6.383], [8.172, 3.316, 3.766], [1.932, 1.884, 4.827], [1.438, 11.715, 3.21], [9.154, 1.808, 1.794], [6.244, 10.51, 4.31], [11.097, 3.411, 9.021], [1.823, 8.028, 11.097], [10.635, 5.727, 11.594], [5.309, 1.526, 8.635], [5.34, 8.966, 1.743], [9.546, 4.363, 1.759], [3.573, 6.145, 10.959], [7.3, 0.386, 9.901], [5.791, 7.17, 6.338], [8.418, 11.325, 2.967], [11.271, 1.463, 4.147], [5.236, 11.632, 6.538], [6.928, 1.147, 4.493], [1.048, 2.428, 2.374], [9.924, 0.9, 8.63], [4.702, 4.919, 7.04], [7.641, 2.767, 8.705], [3.241, 6.822, 5.925], [2.975, 9.454, 2.907], [2.82, 2.603, 0.454], [7.116, 5.278, 7.831], [6.393, 2.633, 10.952], [6.09, 0.396, 2.135], [8.721, 3.791, 11.13], [10.983, 11.13, 10.898], [11.293, 8.659, 10.223], [7.831, 5.724, 0.263], [7.098, 3.192, 6.163], [6.504, 10.179, 11.44], [10.735, 11.424, 1.665], [2.709, 0.084, 10.653], [3.902, 9.782, 11.574], [4.347, 9.295, 5.736], [1.145, 7.511, 8.518], [8.562, 11.694, 0.274], [8.804, 9.951, 10.153], [11.543, 5.461, 7.498], [3.301, 7.327, 1.49], [4.212, 2.647, 3.717]], "Si": [[0.339, 5.148, 11.44], [8.464, 3.235, 2.202], [4.933, 10.72, 5.244], [10.798, 1.646, 5.682], [4.42, 0.919, 7.415], [9.279, 5.063, 0.309], [3.223, 5.29, 6.499], [0.98, 1.422, 3.633], [3.318, 2.706, 5.043], [7.851, 2.336, 5.023], [4.519, 7.709, 5.455], [0.975, 5.904, 8.428], [1.06, 8.528, 9.765], [2.907, 11.061, 3.026], [2.095, 11.498, 9.178], [10.859, 3.981, 7.55], [10.401, 9.961, 9.885], [2.534, 6.863, 0.149], [9.198, 0.178, 1.734], [11.124, 0.06, 8.023], [1.29, 2.48, 0.778], [5.741, 6.047, 7.533], [7.773, 3.844, 7.487], [6.886, 11.726, 3.425], [7.074, 4.153, 11.56], [5.373, 9.16, 0.134], [7.761, 10.988, 10.872], [0.001, 11.426, 0.452], [2.849, 10.941, 0.143], [4.071, 8.299, 2.522], [5.108, 6.389, 10.51], [6.61, 1.83, 9.547]]}}, "structure_relaxed_by_dft": {"cubic_cell_side_angstrom": 11.788, "positions_angstrom": {"La": [[10.255, 2.006, 10.446], [4.796, 2.206, 1.574]], "O": [[3.369, 11.672, 1.533], [4.629, 7.54, 3.842], [3.934, 2.1, 6.404], [1.368, 5.823, 0.668], [11.289, 0.298, 6.426], [0.266, 3.555, 0.033], [5.184, 6.685, 8.903], [5.853, 4.982, 10.842], [1.755, 9.896, 9.268], [2.847, 4.235, 5.32], [5.593, 7.714, 11.219], [2.289, 5.178, 7.776], [9.149, 1.684, 5.658], [3.16, 0.105, 8.049], [7.052, 3.515, 1.367], [1.314, 10.448, 0.557], [0.696, 0.459, 8.819], [3.808, 11.479, 4.293], [9.282, 4.194, 7.208], [10.778, 10.271, 8.328], [0.463, 1.138, 0.192], [0.888, 5.384, 9.948], [11.371, 2.96, 6.378], [8.202, 3.317, 3.771], [1.895, 1.887, 4.827], [1.416, 11.694, 3.204], [9.152, 1.812, 1.773], [6.209, 10.502, 4.294], [11.073, 3.401, 9.02], [1.842, 7.996, 11.08], [10.626, 5.737, 11.55], [5.27, 1.545, 8.639], [5.352, 8.942, 1.743], [9.554, 4.368, 1.746], [3.575, 6.084, 10.974], [7.275, 0.38, 9.861], [5.792, 7.169, 6.334], [8.381, 11.308, 2.951], [11.215, 1.466, 4.128], [5.236, 11.624, 6.543], [6.892, 1.17, 4.455], [1.03, 2.43, 2.363], [9.891, 0.883, 8.615], [4.715, 4.901, 7.002], [7.615, 2.772, 8.691], [3.243, 6.813, 5.938], [2.986, 9.451, 2.899], [2.808, 2.612, 0.432], [7.107, 5.286, 7.842], [6.393, 2.617, 10.948], [6.055, 0.394, 2.1], [8.721, 3.79, 11.101], [10.967, 11.09, 10.872], [11.284, 8.62, 10.199], [7.822, 5.723, 0.262], [7.079, 3.209, 6.15], [6.496, 10.152, 11.405], [10.706, 11.391, 1.662], [2.709, 0.096, 10.636], [3.897, 9.766, 11.563], [4.33, 9.291, 5.744], [1.178, 7.483, 8.501], [8.546, 11.688, 0.252], [8.787, 9.918, 10.119], [11.534, 5.443, 7.493], [3.305, 7.306, 1.504], [4.175, 2.609, 3.683]], "Si": [[0.343, 5.131, 11.419], [8.476, 3.241, 2.2], [4.912, 10.718, 5.248], [10.757, 1.634, 5.67], [4.401, 0.935, 7.405], [9.276, 5.072, 0.297], [3.226, 5.267, 6.478], [0.954, 1.426, 3.623], [3.295, 2.692, 5.017], [7.826, 2.337, 5.015], [4.513, 7.708, 5.462], [0.998, 5.876, 8.416], [1.08, 8.502, 9.749], [2.896, 11.059, 3.028], [2.089, 11.486, 9.166], [10.838, 3.967, 7.548], [10.388, 9.92, 9.858], [2.535, 6.83, 0.17], [9.173, 0.181, 1.722], [11.098, 0.05, 8.003], [1.28, 2.472, 0.768], [5.73, 6.041, 7.521], [7.756, 3.851, 7.48], [6.847, 11.715, 3.398], [7.078, 4.146, 11.535], [5.368, 9.139, 0.131], [7.749, 10.962, 10.833], [11.787, 11.387, 0.455], [2.843, 10.924, 0.149], [4.077, 8.29, 2.525], [5.092, 6.361, 10.486], [6.589, 1.828, 9.53]]}}, "run_times": ["melt and quench on the learned potential PET-MAD-S 1.6, 6 runs (101 atoms): 3,214 to 5,083 s each on 4 vCPUs (AMD EPYC, Intel Xeon).", "r²SCAN+rVV10 relaxation in VASP, 6 runs (101 atoms): 247 to 769 s each on 16 vCPUs (AMD EPYC, Intel Xeon).", "r²SCAN response to a field in VASP, 4 runs (101 atoms): 1,118 to 2,507 s each on 16 vCPUs (AMD EPYC, Intel Xeon).", "r²SCAN+rVV10 force constants in VASP, 4 runs (101 atoms): 658 to 1,329 s each on 16 vCPUs (AMD EPYC, Intel Xeon).", "r²SCAN+rVV10 elastic constants in VASP, 6 runs (101 atoms): 720 to 1,443 s each on 16 vCPUs (AMD EPYC, Intel Xeon).", "HSE06 levels in VASP, 4 runs (101 atoms): 160 to 276 s each on 16 vCPUs (AMD EPYC, Intel Xeon).", "r²SCAN optical spectrum in VASP, 4 runs (101 atoms): 539 to 1,358 s each on 16 vCPUs (AMD EPYC, Intel Xeon).", "r²SCAN response to a field in VASP (again, by damped steps, as the Born charges had missed their sum rule), 2 runs (101 atoms): 1,248 to 1,991 s each on 16 vCPUs (AMD EPYC)."]}